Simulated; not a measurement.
{"formula": "NiGa", "space_group": "Pm-3m", "property": "relaxed structure and ground state", "method": {"name": "PBEsol", "program": "dft", "in_general": "The crystal is relaxed with density functional theory in a plane-wave PAW code, using PBEsol, a GGA functional, with spin. DFT starts from a learned potential's guess (PET-MAD or PET-OMat) where that lies near the starting structure, and from the starting structure too where the guess goes far. A few collinear magnetic orders are tried wherever a moment survives, and the relaxation keeps the starting symmetry unless such an order lowers it. All this is at 0 K, for perfectly ordered crystals, without zero-point energy, spin–orbit coupling, a Hubbard U or long-range dispersion forces."}, "values": {"volume_Å3_per_atom": 11.86, "density_g_per_cm3": 8.99, "formation_energy_eV_per_atom": -0.413, "band_gap_eV": 0.0, "magnetic_order": "none"}, "structure": {"cell": {"a": 2.873}, "sites": [["Ni", "1a", 0, 0, 0], ["Ga", "1b", 0.5, 0.5, 0.5]], "relaxed_in": "PBEsol", "starting_structure": "a measured one from the Crystallography Open Database", "before_relaxation": {"space_group": "Pm-3m", "cell": {"a": 2.886}, "sites": [["Ni", "1a", 0, 0, 0], ["Ga", "1b", 0.5, 0.5, 0.5]]}}, "measured": ["Measured at an unlisted temperature: a = 2.886 Å (Guérin and Guivarc’h, Journal of Applied Physics 66, 2122, 1989; COD 1523760). The relaxed volume is 1.4% smaller."], "notes_on_the_results": {"notes": ["Relaxed NiGa: space group Pm-3m, 2 atoms in the primitive cell, 11.86 Å³ per atom, 8.99 g/cm³", "Neighbours: Ni has 8 Ga at 2.49 Å and 6 Ni at 2.87 Å. Ga has 8 Ni at 2.49 Å and 6 Ga at 2.87 Å.", "Formation energy: −0.413 eV per atom, from ferromagnetic fcc Ni (space group Fm-3m) and α-Ga (space group Cmce).", "Magnetism: no moments. No lower state came from starting with parallel spins.", "Band gap (PBEsol): none, so it is a metal. The density of states at the Fermi level, averaged over about 0.1 eV, is 0.42 per eV per atom."]}, "run_times": {"this_calculation": ["PBEsol single point, 4 runs (2 atoms): from 3 s (500 k-points, spin-polarised) to 5 s (2,916 k-points, spin-polarised, light settings) on 4 vCPUs, summing to 14 s.", "PBEsol relaxation, 2 runs (2 atoms): 4 s (3,456 k-points, 6 steps) and 8 s (8,192 k-points, 4 steps) on 4 vCPUs.", "PBEsol single point with band energies (2 atoms, 2,048 k-points, bands at 288 k-points): 3 s on 4 vCPUs (AMD EPYC).", "Together these used 1.9 vCPU-minutes."]}}